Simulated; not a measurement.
{"formula": "CaSc2Te4", "space_group": "Imma", "property": "refractive index and optical absorption", "method": {"name": "r²SCAN+rVV10 by independent particles, moved to HSE06's gap, without excitons, local fields, phonons or spin–orbit coupling", "program": "dft", "known_error": "In our tests on 54 crystals with direct gaps over 1.2 eV, it missed the refractive index measured below the gap by 3% on average, while Abbe numbers were about a quarter too high, and absorption near the edge was often only half the measured."}, "notes": ["If p, d or f levels of Te form a band edge, spin–orbit coupling mixes them, which can brighten a weak or forbidden transition, though not one that parity forbids, and can shrink the spread between polarisations.", "The remaining notes are on the crystal's structure and ground state.", "The ground state's two gaps alone don't show whether spin–orbit coupling has inverted the bands.", "With spin–orbit coupling a gap in r²SCAN+rVV10 is usually too narrow, unless the bands are inverted, so it needn't be nearer the real one than the gap without."], "caution": "Some of these results are doubtful; see the notes after them.", "values": {"refractive_index_at_long_wavelengths": 2.96, "electronic_permittivity": 8.78, "refractive_index_at_589_nm": 3.87, "refractive_index_at_589_nm_by_polarisation": {"along a": 3.85, "along b": 3.71, "along c": 4.04}, "birefringence_at_long_wavelengths": 0.076, "birefringence_at_589_nm": 0.328, "abbe_number": null, "onset_of_direct_absorption_at_1_per_μm_eV": 1.63, "onset_above_band_gap_eV": 0.76, "onset_of_direct_absorption_at_10_per_μm_eV": 2.14, "direct_absorption_at_589_nm_per_μm": 8.5, "efficiency_of_an_ideal_solar_cell_0.5_μm_thick_by_direct_absorption_percent": 18.2}, "structure": {"cell": {"a": 8.496, "b": 8.587, "c": 11.879}, "sites": [["Ca", "4a", 0, 0, 0], ["Sc", "4b", 0, 0, 0.5], ["Sc", "4c", 0.25, 0.25, 0.25], ["Te", "8h", 0, 0.0107, 0.2575], ["Te", "8i", 0.2361, 0.25, 0.5008]], "relaxed_in": "r²SCAN+rVV10", "starting_structure": "a calculated one from the Alexandria database"}, "ground_state": {"method": "r²SCAN+rVV10", "program": "dft", "energy_above_hull_meV_per_atom": 27, "magnetic_order": "none"}, "notes_on_the_results": {"notes": ["Every transition is moved up by 0.41 eV, which makes the least direct gap 0.87 eV, as in HSE06. That is also its band gap.", "The transition across r²SCAN+rVV10's least direct gap, at Γ, is weak: its Kane energy 2|p|²/m is 0.08 eV, as a mean over polarisations (0.00 along a, 0.24 along b and 0.00 along c). The first transition at that point whose mean Kane energy is 1 eV or more lies 1.05 eV higher.", "Direct absorption that is under 1 per μm, but can still matter in a thick piece, begins at the least direct gap of 0.87 eV.", "Some polarisation reaches 1 per μm at 1.18 eV, and at 1.78 eV all of them do, a spread of 0.61 eV. By axis, it is first reached at 1.78 eV along a, 1.18 eV along b and 1.75 eV along c.", "Up to 8 eV, the mean ε₂, smoothed by 0.1 eV, has peaks of 11 at 2.8 eV, 9.1 at 4.4 eV and 6.8 at 7.7 eV.", "Light of 589 nm lies above the direct gap, so the index there is the real part of a complex one, which we haven't tested and which can change fast with the wavelength. The mean index rises by 0.1776 from 656 to 486 nm, for an Abbe number of 16.2, which doesn't count, since the crystal absorbs at or near those wavelengths.", "Sunlight (AM1.5G) offers 52.1 mA/cm² above the band gap of 0.87 eV, of which a film 500 nm thick on a mirror, with no reflection at its front, absorbs 34.3. With only the radiative loss of a perfect absorber with that gap, a film's efficiency would be 18.2%.", "Spin–orbit coupling, which is left out, narrows the least direct gap by 0.31 eV, and may move the onsets by as much. The absorption at 589 nm could then be much stronger. A solar cell's efficiency could be far from this one.", "The onsets share the error of HSE06's gap. In our tests on 27 semiconductors to which it gave under 1 eV, HSE06 missed the measured gap by 0.2 eV on average.", "The remaining notes are on the crystal's structure and ground state.", "In r²SCAN+rVV10, a gap as narrow as this crystal's is often half the real one, or less."]}, "run_times": {"this_property": ["HSE06 single point with band energies (14 atoms, 48 k-points, bands at 1 k-point): 33 s on 16 vCPUs (AMD EPYC).", "r²SCAN+rVV10 single point with independent-particle optics (14 atoms, 72 k-points, 36-point k-mesh for the optics, 202 bands, k·p interpolation between the k-points): 2.0 min on 4 vCPUs (AMD EPYC).", "r²SCAN+rVV10 single point with independent-particle optics (14 atoms, 72 k-points, 1 k-point for the optics, 49 empty bands): 44 s on 4 vCPUs (AMD EPYC).", "Together these used 20 vCPU-minutes."]}}